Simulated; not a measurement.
{"formula": "K2NaScO3", "space_group": "Cmme", "property": "effective masses", "method": {"name": "r²SCAN without spin–orbit coupling or phonons, as the bare bands' conductivity masses, averaged over each edge's carriers at 300 K", "program": "The DFT code and BoltzTraP2 26.3.1", "known_error": "We have no test on bands as narrow as its holes', whose masses depend strongly on the functional, and whose real carriers often hop as small polarons, while in our tests the electrons' masses of 12 semiconductors were 8% off HSE06's."}, "notes": ["A carrier's mass is the harmonic mean over directions.", "The distance to the next band is the least at one k-point, among the states within 0.1 eV of the edge.", "Coordinates of k are in the reciprocal axes of the conventional cell.", "The remaining notes are on the crystal's structure and ground state.", "The gap in r²SCAN is typically 20 to 30% too narrow, by our tests."], "caution": "Some of these results are doubtful; see the notes after them.", "structure": {"cell": {"a": 6.497, "b": 11.179, "c": 6.861}, "sites": [["K", "4a", 0.25, 0, 0], ["K", "4g", 0, 0.25, 0.3428], ["Na", "4b", 0.25, 0, 0.5], ["Sc", "4g", 0, 0.25, 0.8301], ["O", "4e", 0.25, 0.25, 0], ["O", "8m", 0, 0.1026, 0.6796]], "relaxed_in": "r²SCAN", "starting_structure": "a calculated one, made by putting other elements into a structure from the Materials Project or the Crystallography Open Database and relaxing it with the learned potential PET-OMat"}, "values": {"electron_mass_mₑ": 0.48, "electron_masses_by_direction_mₑ": {"along a": 0.42, "along c": 0.52, "along b": 0.52}, "electron_density_of_states_mass_mₑ": 0.48, "effective_density_of_conduction_states_at_300_K_per_cm3": 8.4e+18, "conduction_bottom_at": "Γ", "distance_to_the_next_conduction_band_eV": 1.57, "hole_mass_mₑ": 8.6, "hole_masses_by_direction_mₑ": {"along b": 4.2, "along c": 16, "along a": 20}, "hole_density_of_states_mass_mₑ": 13, "effective_density_of_valence_states_at_300_K_per_cm3": 1.1e+21, "valence_top_at": "near k = (0.25, 1, 0)", "distance_to_the_next_valence_band_eV": 0.0}, "ground_state": {"method": "r²SCAN", "program": "dft", "energy_above_hull_meV_per_atom": 25, "magnetic_order": "none"}, "notes_on_the_results": {"notes": ["HSE06 puts the valence top at zone-boundary point k = (0, 1, 0.5), so the holes' masses may differ from these."]}, "run_times": {"this_property": ["r²SCAN single point with band energies, 3 runs (14 atoms, 36 k-points): from 11 s (bands at 1 k-point) to 24 s (bands at 48 k-points) on 4 vCPUs (Intel Xeon), summing to 54 s.", "r²SCAN single point with band energies, 4 runs (14 atoms, 36 k-points): from 10 s to 27 s (both of those: bands at 320 k-points) on 16 vCPUs, summing to 66 s.", "BoltzTraP2, band interpolation and Boltzmann transport (14 atoms, 7 bands, 579 irreducible k-points): 21 s on 4 vCPUs (AMD EPYC).", "Together these used 23 vCPU-minutes."]}}